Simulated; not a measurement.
{"formula": "Y2Co3Al", "space_group": "R-3m", "property": "magnetic ground state among collinear orders", "method": {"name": "r²SCAN", "program": "dft", "known_error": "On metals of V to Ni other than oxides and halides in our tests, it told rightly whether a magnet has a net moment or is an antiferromagnet in 82 of 96, made strong magnets' net moments 14% too large on average, and gave moments to 13 of 22 that have no magnetic order. Its competing phases and elements may have used any of our builds. Put on one zero, their energies agreed within 0.13 meV per atom in nine of ten, but about one magnetic run in fifty ended in another state."}, "notes": ["The moments are spins alone, and a site's is that within a sphere whose radius is about 0.4 of its atom's shortest bond.", "Moments that are too large can reverse the polarisation's sign, as they do in iron.", "r²SCAN puts the magnetic metals Cr, Fe and Co too low in energy beside many of their compounds, so one that has been made can seem unstable, most of all where that element is among its competing phases.", "In our tests r²SCAN made most magnetic metals' net moments too large, a few by over half. A weak moment can be several times too large, and even a large one may not be real."], "caution": "Some of these results are doubtful; see the notes after them.", "values": {"magnetic_order": "ferromagnetic", "kind_of_order_is_decided_in_this_method": true, "net_moment_μB_per_formula_unit": 3.94, "magnetisation_T": 0.45, "site_moments_μB": {"Y": -0.21, "Co": 1.72}, "spin_polarisation_at_fermi_level_percent": -19, "list_of_orders": [{"order": "parallel spins", "energy_meV_per_magnetic_atom": 0}, {"order": "spins opposed in none of the Co–Co pairs at 2.58 Å and all at 4.62 Å", "energy_meV_per_magnetic_atom": 7.8}, {"order": "spins opposed in 1/3 of the Co–Co pairs at 2.58 Å and 1/3 at 4.62 Å", "energy_meV_per_magnetic_atom": 126}, {"order": "spins opposed in 1/3 of the Co–Co pairs at 2.58 Å and 2/3 at 4.62 Å", "energy_meV_per_magnetic_atom": 128}]}, "structure": {"cell": {"a": 5.162, "c": 13.11}, "sites": [["Y", "6c", 0, 0, 0.3823], ["Co", "9d", 0.5, 0, 0.5], ["Al", "3a", 0, 0, 0]], "relaxed_in": "r²SCAN", "starting_structure": "a calculated one from the Materials Project"}, "ground_state": {"method": "r²SCAN", "program": "dft", "energy_above_hull_meV_per_atom": 48}, "notes_on_the_results": {"notes": ["By their coarse meshes of k-points, the list's energies can be several meV off.", "The polarisation is averaged over about 0.1 eV, and is negative since it favours the minority spin.", "This is the lowest state found from 14 collinear starts. The list's distances and energies, per Co, are from rougher runs with fewer k-points, on the structure relaxed from parallel spins. With the two compared states relaxed and with the full k-points, the best other state lies 8.7 meV per Co higher. The list leaves out further states, from +160 up."]}}